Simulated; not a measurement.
{"formula": "Ba2AtBr3", "space_group": "P-4m2", "property": "spin–orbit splittings at the band edges", "method": {"name": "r²SCAN with spin–orbit coupling", "program": "dft", "known_error": "In our tests on 11 semiconductors with no atom heavier than tellurium, r²SCAN's split-off energies were typically 5% under the measured ones (in Carrier and Wei, arXiv:cond-mat/0403409), while its gaps are usually too narrow, and its spin splittings have had only one test against measurement (Sakano et al., arXiv:1205.3005)."}, "notes": ["The bands, and so the gap, were made self-consistent with spin–orbit coupling, with no atom moved.", "The remaining notes are on the crystal's structure and ground state.", "Nearly all the compounds of At from which the hull is built are copies of like elements' compounds, so a missing competing phase is likelier than usual.", "Spin–orbit coupling, left out unless a result names it, is strong in At. In our r²SCAN tests it raised four astatides' formation energies by 0.2 eV per At atom, lowered KAtF₄'s by as much, and narrowed the astatides' gaps by up to 0.9 eV.", "The gap of a halide in r²SCAN+rVV10 is typically 25 to 35% too narrow, by our tests.", "With spin–orbit coupling a gap in r²SCAN+rVV10 is usually too narrow, so it needn't be nearer the real one than the gap without."], "values": {"r²SCAN_gap_without_the_coupling_eV": 4.24, "r²SCAN_gap_with_the_coupling_eV": 3.75, "valence_top_at": "M", "conduction_bottom_at": "Γ", "valence_spin_splitting_meV": 0, "valence_spin_splitting_coefficient_α_eV_Å": "under 0.05", "conduction_spin_splitting_meV": 0, "conduction_spin_splitting_coefficient_α_eV_Å": "under 0.05"}, "structure": {"cell": {"a": 5.574, "c": 7.895}, "sites": [["Ba", "2g", 0, 0.5, 0.2659], ["At", "1a", 0, 0, 0], ["Br", "1b", 0.5, 0.5, 0], ["Br", "1c", 0.5, 0.5, 0.5], ["Br", "1d", 0, 0, 0.5]], "relaxed_in": "r²SCAN+rVV10", "starting_structure": "a guess, made by putting other elements into another crystal's structure, with its cell estimated from like compounds, by learned potentials and a fit to DFT's volumes"}, "ground_state": {"method": "r²SCAN+rVV10", "program": "dft", "energy_above_hull_meV_per_atom": 89, "magnetic_order": "none"}, "notes_on_the_results": {"notes": ["Without the coupling, the valence edge at M has three levels within 541 meV. With it, the second pair of levels there lies 197 meV lower than the first, and the third 1.49 eV lower. The closest fit to one threefold level has a split-off energy of 1.30 eV. That doesn't count as a value, since levels so far apart may be unrelated, and fit by chance.", "Without the coupling, the conduction edge isn't a threefold level that lies clear of the other bands, so it gets no split-off energy.", "Spins at the valence edge: the band's two branches lie within 1 meV of each other. Near M they have no splitting that is linear in k, or one with a coefficient under 0.05 eV Å. The fit gives about 0.021, which is too small to be resolved here.", "Spins at the conduction edge: the band's two branches lie within 1 meV of each other. Near Γ they have no splitting that is linear in k, or one with a coefficient under 0.05 eV Å."]}, "run_times": {"this_property": ["r²SCAN single point, 2 runs (6 atoms): 6 s (36 k-points) and 12 s (150 k-points) on 4 vCPUs (Intel Xeon).", "r²SCAN single point with band energies, 4 runs (6 atoms, 36 k-points): from 8 s (bands at 4 k-points) to 19 s (bands at 46 k-points) on 4 vCPUs (Intel Xeon), summing to 47 s.", "r²SCAN+SOC single point with band energies (6 atoms, 36 k-points, with a search for the band edges over many further k-points): 1.9 min on 16 vCPUs (Intel Xeon).", "Together these used 34 vCPU-minutes."]}}